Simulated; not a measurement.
{"material": "amorphous SiO₂/largely crystalline HfO₂ with an oxide layer of 75% Zr and 25% Hg", "family": "dipole layers between amorphous silica and largely crystalline hafnia", "design": {"dopant": "Zr", "codopant": "Hg", "share": 25}, "added_cations_1e14_per_cm2": {"Hg": 1.81, "Zr": 5.44}, "method": "Learned potentials made this structure. NEP89 quenched the two films, and PET-MAD relaxed them, and then, with every mass set to 25 u, melted the middle of the stack at 5000 K, held it at 3200 K for 4.5 ps, cooled it to 1400 K in 9 ps and then to 100 K, and relaxed it. r²SCAN at 500 eV (PAW, Γ point, dipole correction) then relaxed it for up to 12 steps, towards 0.12 eV/Å. Atoms tagged 0 stayed where the potentials put them, and those tagged 2 moved as one body. The undoped stacks' and crystalline oxides' values were calculated beforehand in the DFT code, with the same PAW files. A threshold shift is the vacuum step of a blank, which is the same stack with a layer of HfO₂, less this stack's.", "check_against_measurements": "This method missed its check: for six elements, differences between mean shifts were 0.32 V off, where 0.25 was allowed and predicting no change gives 0.44. That supports a large change's direction, and not its size. The other quantities are unchecked. No measured shift was compared for Hg. No measured shift was compared for Zr.", "limits": "There is no silicon channel, gate metal or fixed charge, and the layer was put at the interface by hand. The potentials have no explicit long-range electrostatics. PET-MAD's energies favour large dipoles more than r²SCAN's do, so it probably exaggerates differences between layers. The slab's free faces can set its gap. The melt's height is fixed by an assumed volume for each oxide, which the added thickness mostly repeats.", "note": "This is one small glass. Its step scatters from glass to glass by 0.6 to 1.2 V, depending on the layer, so only the mean of many is a prediction. A state's shares are as the DFT code divides it among the atoms, and another division would give other shares.", "zero_of_the_shifts": "The blank only adds HfO₂ to HfO₂, which should shift nothing, yet its vacuum step lies 0.26 ± 0.05 V from that of the stack with no layer, for an unknown cause. So the zero of these shifts is unsure by about that much, and those from the blank were mostly more negative than the measured ones.", "threshold_shift_of_all_cells_V": {"mean": -0.465, "standard_error": 0.078, "cells": 104, "mean_from_the_stack_with_no_layer": -0.166}, "r2SCAN": {"vacuum_step_hafnia_less_silica_eV": -1.558, "slab_gap_eV": 2.55, "highest_filled_state_shares": {"O": 0.94, "Si": 0.06, "Hf": 0.0, "Zr": 0.0, "Hg": 0.0}, "lowest_empty_state_shares": {"O": 0.49, "Si": 0.03, "Hf": 0.05, "Zr": 0.04, "Hg": 0.39}, "threshold_shift_V": 0.189, "largest_force_left_eV_per_angstrom": 0.062, "dopants": {"Hg": {"effective_coordination_number": 2.28, "oxygen_bond_angstrom": 2.073, "share_of_its_oxygens_on_Si": 0.4, "share_of_its_oxygens_on_Hf": 0.6}, "Zr": {"effective_coordination_number": 5.06, "oxygen_bond_angstrom": 2.071, "share_of_its_oxygens_on_Si": 0.47, "share_of_its_oxygens_on_Hf": 0.53}}, "Si_O_Si_bridges": 38, "oxygens_on_one_Si": 19, "O_O_bonds": 0}, "structure_from_the_learned_potentials": {"cell_angstrom": [10.5, 10.5, 29.0], "elements": "O O Si O O O O Si Si O O Si O O O Si O O Si Si Si O O Si O O O Si O O Si Si O O O O O Si Si O O O Si Si O O Si O O Si O O O O O O O O O Si O Si Si O O O O Si Si O O Si Hf O O O Hf Hf O O O Hf O Hf O Hf Hf O O Hf Hf O O O O Hf O O O O Hf Hf O Hf Hf O O O O O O O O O Hf Hf Hf Hf O O O O O Hf O O Hf O O O O Hf O O O Hf Hf O O O Hf O O O O O O Zr Hg O Zr O O O O Hg O Zr Zr Zr O O O O O Zr", "tags": "1000101110101100011011011111001100111011010100010001010111100101000010001122121211112122222221222112121221121122111212221221111111121222112212211111111111111111111111", "positions_angstrom": [[9.822, 3.268, 9.65], [0.514, 7.755, 7.974], [7.578, 5.099, 6.012], [5.448, 2.96, 7.367], [9.845, 1.323, 11.328], [6.96, 9.418, 5.795], [9.687, 6.19, 14.003], [9.034, 4.567, 10.234], [2.659, 0.526, 9.438], [1.35, 4.02, 5.428], [5.894, 3.027, 15.955], [0.034, 3.964, 6.412], [1.296, 1.432, 9.546], [3.791, 9.88, 13.538], [3.249, 5.728, 5.658], [6.077, 6.374, 8.266], [7.47, 6.648, 5.439], [9.604, 5.908, 9.456], [10.202, 1.677, 9.812], [3.808, 7.034, 6.422], [5.885, 4.713, 10.436], [7.438, 4.179, 10.301], [5.039, 7.69, 5.594], [3.464, 7.385, 16.159], [0.241, 7.163, 11.811], [3.639, 1.388, 15.561], [4.868, 9.206, 9.452], [7.77, 8.694, 11.665], [6.71, 7.757, 7.699], [0.316, 5.029, 7.604], [6.299, 9.614, 9.154], [2.796, 9.698, 12.238], [4.504, 6.445, 7.796], [2.979, 3.756, 7.499], [0.045, 7.305, 17.803], [3.075, 0.137, 10.96], [9.454, 4.872, 11.804], [4.164, 3.02, 8.324], [9.442, 6.405, 12.432], [8.354, 4.139, 15.403], [4.05, 3.232, 5.176], [1.714, 6.301, 9.797], [5.555, 2.891, 5.76], [6.775, 4.428, 15.531], [9.461, 0.794, 8.606], [3.743, 1.508, 8.732], [9.966, 0.881, 7.077], [7.529, 9.179, 10.101], [0.534, 10.145, 6.764], [2.902, 4.169, 5.908], [2.411, 9.718, 8.504], [6.072, 6.226, 9.829], [6.595, 4.036, 5.248], [5.193, 4.965, 11.834], [0.008, 2.388, 6.8], [9.119, 9.388, 12.2], [7.741, 10.429, 18.12], [2.33, 5.579, 12.36], [2.624, 8.144, 11.72], [0.559, 6.25, 8.615], [9.084, 4.483, 5.847], [4.665, 2.473, 14.914], [1.488, 8.949, 7.418], [4.782, 3.842, 9.592], [8.576, 0.774, 6.267], [6.12, 1.372, 5.585], [6.996, 5.216, 7.548], [7.029, 0.372, 6.521], [1.748, 6.804, 11.385], [2.605, 8.134, 6.532], [6.599, 0.377, 8.146], [6.583, 7.89, 6.075], [1.642, 5.524, 18.209], [2.872, 9.102, 20.192], [6.484, 5.523, 23.816], [1.565, 0.275, 22.01], [4.134, 7.428, 19.643], [2.676, 9.022, 22.292], [8.138, 1.887, 20.0], [9.342, 3.773, 21.812], [5.494, 1.702, 13.754], [4.122, 3.912, 19.743], [5.341, 1.054, 18.418], [9.605, 3.763, 19.666], [4.042, 2.025, 23.781], [1.415, 9.031, 18.418], [0.09, 0.271, 23.398], [4.095, 0.275, 21.816], [9.29, 2.024, 23.772], [2.679, 2.024, 22.301], [7.926, 5.522, 22.289], [9.289, 5.527, 23.768], [6.485, 9.018, 23.817], [3.166, 2.072, 20.124], [1.233, 2.023, 23.824], [5.34, 0.269, 23.401], [4.092, 3.772, 21.817], [5.83, 9.816, 15.94], [2.452, 7.342, 18.59], [6.811, 3.77, 22.01], [8.966, 10.276, 16.182], [5.339, 7.27, 23.395], [0.104, 10.108, 15.036], [5.34, 3.771, 23.402], [7.928, 2.022, 22.294], [5.354, 9.024, 19.374], [8.281, 3.837, 18.203], [1.562, 3.773, 22.011], [2.82, 5.466, 20.131], [8.134, 0.348, 14.32], [9.34, 7.271, 21.805], [6.812, 0.271, 22.007], [5.275, 5.781, 19.696], [8.638, 1.762, 16.672], [6.898, 5.329, 18.612], [0.087, 3.772, 23.4], [9.903, 3.042, 15.893], [2.676, 5.524, 22.295], [1.232, 5.525, 23.818], [9.344, 0.276, 21.81], [10.46, 2.551, 13.974], [4.09, 7.27, 21.811], [6.485, 2.019, 23.821], [9.29, 0.076, 19.612], [5.896, 3.495, 18.977], [0.136, 5.495, 19.654], [4.109, 0.221, 19.663], [0.373, 3.951, 17.472], [4.661, 7.592, 17.329], [10.337, 10.244, 17.819], [7.646, 7.238, 18.457], [0.087, 7.272, 23.392], [8.211, 9.002, 20.242], [1.559, 7.273, 22.0], [4.042, 9.02, 23.767], [7.926, 9.021, 22.287], [6.471, 8.778, 17.517], [0.165, 8.924, 19.944], [6.81, 7.272, 21.999], [1.234, 9.019, 23.817], [9.324, 7.277, 19.651], [9.291, 9.023, 23.762], [4.04, 5.525, 23.772], [0.217, 2.036, 19.452], [1.11, 1.684, 16.253], [8.215, 5.466, 20.227], [2.515, 8.816, 16.189], [4.379, 5.45, 13.548], [9.887, 6.952, 15.856], [8.089, 8.54, 16.254], [9.862, 0.418, 13.116], [6.496, 9.142, 12.538], [8.079, 7.102, 11.889], [2.879, 3.811, 18.137], [2.571, 0.246, 18.265], [1.06, 4.034, 13.067], [2.451, 6.124, 16.433], [2.192, 0.033, 15.082], [5.964, 10.309, 14.05], [1.708, 2.115, 18.078], [4.093, 7.111, 14.694], [3.781, 3.732, 14.371], [6.48, 5.459, 16.72], [1.478, 10.344, 13.024], [6.186, 5.052, 14.201], [7.052, 1.99, 18.139]]}, "structure_after_r2SCAN": {"cell_angstrom": [10.5, 10.5, 29.0], "elements": "O O Si O O O O Si Si O O Si O O O Si O O Si Si Si O O Si O O O Si O O Si Si O O O O O Si Si O O O Si Si O O Si O O Si O O O O O O O O O Si O Si Si O O O O Si Si O O Si Hf O O O Hf Hf O O O Hf O Hf O Hf Hf O O Hf Hf O O O O Hf O O O O Hf Hf O Hf Hf O O O O O O O O O Hf Hf Hf Hf O O O O O Hf O O Hf O O O O Hf O O O Hf Hf O O O Hf O O O O O O Zr Hg O Zr O O O O Hg O Zr Zr Zr O O O O O Zr", "tags": "1000101110101100011011011111001100111011010100010001010111100101000010001122121211112122222221222112121221121122111212221221111111121222112212211111111111111111111111", "positions_angstrom": [[9.819, 3.252, 9.58], [0.514, 7.755, 7.974], [7.578, 5.099, 6.012], [5.448, 2.96, 7.367], [9.834, 1.317, 11.298], [6.96, 9.418, 5.795], [9.628, 6.055, 13.93], [9.03, 4.537, 10.175], [2.659, 0.524, 9.429], [1.35, 4.02, 5.428], [5.897, 2.822, 15.88], [0.034, 3.964, 6.412], [1.303, 1.436, 9.544], [3.785, 9.742, 13.476], [3.249, 5.728, 5.658], [6.077, 6.374, 8.266], [7.47, 6.648, 5.439], [9.594, 5.903, 9.436], [10.209, 1.676, 9.79], [3.808, 7.034, 6.422], [5.891, 4.706, 10.406], [7.434, 4.157, 10.266], [5.039, 7.69, 5.594], [3.361, 7.196, 16.054], [0.255, 7.078, 11.806], [3.633, 1.204, 15.5], [4.877, 9.172, 9.423], [7.793, 8.595, 11.543], [6.71, 7.757, 7.699], [0.316, 5.029, 7.604], [6.307, 9.558, 9.093], [2.791, 9.605, 12.181], [4.504, 6.445, 7.796], [2.979, 3.756, 7.499], [-0.045, 7.103, 17.709], [3.068, 0.093, 10.941], [9.479, 4.78, 11.74], [4.164, 3.02, 8.324], [9.441, 6.305, 12.368], [8.342, 3.959, 15.291], [4.05, 3.232, 5.176], [1.72, 6.246, 9.777], [5.555, 2.891, 5.76], [6.764, 4.235, 15.416], [9.461, 0.794, 8.606], [3.743, 1.508, 8.732], [9.966, 0.881, 7.077], [7.562, 9.076, 9.984], [0.534, 10.145, 6.764], [2.902, 4.169, 5.908], [2.411, 9.718, 8.504], [6.089, 6.225, 9.826], [6.595, 4.036, 5.248], [5.15, 4.945, 11.777], [0.008, 2.388, 6.8], [9.145, 9.305, 12.048], [7.633, 10.232, 17.963], [2.305, 5.458, 12.322], [2.627, 8.053, 11.671], [0.559, 6.25, 8.615], [9.084, 4.483, 5.847], [4.636, 2.295, 14.844], [1.488, 8.949, 7.418], [4.778, 3.846, 9.575], [8.576, 0.774, 6.267], [6.12, 1.372, 5.585], [6.996, 5.216, 7.548], [7.029, 0.372, 6.521], [1.753, 6.712, 11.367], [2.605, 8.134, 6.532], [6.599, 0.377, 8.146], [6.583, 7.89, 6.075], [1.556, 5.316, 18.102], [2.772, 8.894, 20.046], [6.376, 5.306, 23.66], [1.457, 0.058, 21.854], [4.048, 7.233, 19.485], [2.568, 8.805, 22.136], [8.033, 1.688, 19.843], [9.234, 3.556, 21.656], [5.466, 1.566, 13.658], [4.034, 3.707, 19.593], [5.232, 0.865, 18.27], [9.501, 3.544, 19.506], [3.934, 1.808, 23.624], [1.308, 8.823, 18.311], [-0.018, 0.055, 23.241], [3.987, 0.059, 21.66], [9.183, 1.808, 23.616], [2.571, 1.808, 22.145], [7.818, 5.305, 22.132], [9.181, 5.311, 23.612], [6.378, 8.801, 23.661], [3.048, 1.862, 19.958], [1.125, 1.806, 23.668], [5.233, 0.052, 23.245], [3.985, 3.555, 21.661], [5.816, 9.655, 15.811], [2.365, 7.135, 18.455], [6.704, 3.554, 21.853], [8.886, 10.068, 16.044], [5.231, 7.053, 23.239], [0.048, 9.955, 14.931], [5.232, 3.554, 23.246], [7.82, 1.805, 22.138], [5.258, 8.829, 19.232], [8.177, 3.633, 18.045], [1.454, 3.556, 21.855], [2.71, 5.245, 19.985], [8.102, 0.187, 14.199], [9.232, 7.055, 21.649], [6.704, 0.054, 21.851], [5.154, 5.57, 19.53], [8.597, 1.559, 16.548], [6.799, 5.118, 18.475], [-0.021, 3.556, 23.244], [9.866, 2.844, 15.804], [2.568, 5.308, 22.138], [1.124, 5.308, 23.662], [9.236, 0.06, 21.654], [10.466, 2.42, 13.894], [3.982, 7.053, 21.654], [6.377, 1.802, 23.665], [9.17, -0.121, 19.464], [5.805, 3.29, 18.834], [0.035, 5.288, 19.527], [4.018, 0.007, 19.505], [0.28, 3.713, 17.428], [4.568, 7.392, 17.21], [10.235, 10.026, 17.695], [7.553, 7.028, 18.329], [-0.021, 7.055, 23.236], [8.094, 8.799, 20.085], [1.451, 7.056, 21.844], [3.934, 8.804, 23.611], [7.818, 8.805, 22.13], [6.404, 8.559, 17.372], [0.058, 8.724, 19.83], [6.702, 7.055, 21.843], [1.126, 8.803, 23.661], [9.226, 7.07, 19.513], [9.183, 8.806, 23.606], [3.933, 5.308, 23.616], [0.118, 1.806, 19.344], [1.086, 1.491, 16.161], [8.111, 5.246, 20.075], [2.426, 8.618, 16.077], [4.333, 5.278, 13.506], [9.831, 6.762, 15.774], [8.028, 8.318, 16.118], [9.843, 0.312, 13.027], [6.51, 9.035, 12.403], [8.097, 7.009, 11.799], [2.806, 3.614, 17.99], [2.488, 0.021, 18.114], [1.046, 3.908, 12.999], [2.345, 5.93, 16.3], [2.15, -0.125, 15.027], [5.929, 10.161, 13.923], [1.643, 1.909, 18.008], [4.04, 6.951, 14.606], [3.74, 3.558, 14.337], [6.435, 5.292, 16.573], [1.47, 10.234, 12.974], [6.153, 4.809, 14.079], [6.937, 1.795, 17.944]]}, "run_times": ["melt and quench of 2 cells with the learned potential PET-MAD, 64 runs (166 atoms): 2,075 to 6,027 s each on 4 vCPUs (AMD EPYC, Intel Xeon).", "r²SCAN relaxation, 120 runs (166 atoms): 161 to 1,134 s each on 16 vCPUs (AMD EPYC, Intel Xeon).", "HSE06 single point, 3 runs (166 atoms): 475 to 554 s each on 16 vCPUs (AMD EPYC)."]}